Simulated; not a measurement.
{"formula": "Fe2Rh3Pd", "space_group": "P4/mmm", "property": "optical response and colour of a metal", "method": {"name": "r²SCAN", "program": "dft", "known_error": "In our tests on 21 metals, its reflectance near 633 nm missed the measured one by 4 percentage points in the median, but by 19 to 28 in copper, TiN and AuAl₂, and in an earlier test by 38 in VN."}, "notes": ["The spectrum is that of independent particles, without local fields or spin–orbit coupling. The free electrons' damping isn't calculated, but taken as 0.1 eV. The transitions between bands are smeared by 0.1 eV, and their lifetimes, which would smooth peaks and dips, are left out.", "A reflectance is a flat surface's at normal incidence, and the colour is that of its mirror reflection in daylight. They and ε are means over polarisations. The film is free-standing and has that mean ε, and the sunlight is AM1.5G. The sphere is far smaller than the wavelength, and a value for a range is a mean over photon energy.", "These are the figures of the magnetic order that is given, and can change much with that order. The plasma energy and colour can be far off if the moments are false.", "The lowest plasmon is taken as the first energy at which ε₁ rises through zero with an ε₂ under 2, or under 5 if that zero is sharp. The strongest peak of energy loss can lie far higher. Over 8 eV ε₁ often grazes zero, so the plasmon can be many eV wide, and another zero could have counted. Its energy hasn't been tested against measurement.", "The remaining notes are on the crystal's structure and ground state.", "r²SCAN puts the magnetic metals Cr, Fe and Co too low in energy beside many of their compounds, so one that has been made can seem unstable, most of all where that element is among its competing phases.", "r²SCAN can give a metal moments that are too large, or that the real one lacks, and can choose the wrong order."], "caution": "The crystal's structure or ground state is in some doubt; see the notes after the results.", "structure": {"cell": {"a": 2.948, "c": 9.608}, "sites": [["Fe", "2g", 0, 0, 0.1607], ["Rh", "1c", 0.5, 0.5, 0], ["Rh", "2h", 0.5, 0.5, 0.3074], ["Pd", "1b", 0, 0, 0.5]], "relaxed_in": "r²SCAN", "starting_structure": "a calculated one from the Alexandria database"}, "values": {"unscreened_plasma_energy_of_free_electrons_eV": 5.28, "least_unscreened_plasma_energy_over_polarisations_eV": 4.12, "polarisation_of_plasmon_and_onset": "across c", "lowest_plasmon_eV": 8.57, "interband_onset_eV": null, "reflectance_percent": {"450 nm": 60, "550 nm": 61, "633 nm": 63, "650 nm": 63}, "permittivity_at_633_nm": {"ε1": -5.2, "ε2": 30}, "interband_ε2": {"0.5 eV": 55, "0.75 eV": 54, "1 eV": 42, "1.25 eV": 38, "1.5 eV": 37, "2 eV": 29, "3 eV": 20, "5 eV": 6.1}, "plasmonic_quality_−ε1/ε2_at_633_nm": 0.17, "colour_CIELAB": {"L*": 82, "a*": 1, "b*": 1, "C*": 2}, "sunlight_absorbed_by_an_opaque_piece_percent": 35, "daylight_through_a_10_nm_film_percent": 16, "width_of_hyperbolic_range_eV": 0.0, "absorption_of_a_small_sphere_in_water_um2_per_um3": {"400 to 700 nm": 11, "700 to 1350 nm": 3.8}, "mean_interband_ε2_from_800_to_2500_nm": 45}, "ground_state": {"method": "r²SCAN", "program": "dft", "energy_above_hull_meV_per_atom": 42, "magnetic_order": "ferromagnetic"}, "notes_on_the_results": {"notes": ["The free electrons' plasma energy is 5.28 eV (5.8 across c and 4.1 along c). The plasmon is given for light polarised across c, where the crystal conducts best. With the transitions between bands, the lowest plasmon lies at 8.57 eV, where that polarisation's ε₁ rises through zero and ε₂, with the free electrons' part, is 1.9.", "Up to 8 eV, the mean ε₂ of the transitions between bands has a local peak of 56 at 0.6 eV. For light polarised across c, the ε₂ of the transitions between bands is already over 1 at 0.3 eV, the lowest energy that is looked at, so no onset is given. A clear window, in which it stays under 1 just above the plasmon, is looked for only where the plasmon lies under 5 eV.", "At 633 nm, depending on the polarisation, it reflects 65% across c and 61% along c, a contrast of 3 points by the unrounded values.", "The absorption of a small sphere of it in water has no strong, clear peak between 0.5 and 5 eV, but rises to 84 μm² per μm³ by 5 eV. The sphere's plasmon needs ε₁ near −3.5 and a small ε₂.", "From 0.56 eV to 1.50 eV, ε₁ is negative for one polarisation and positive for another, and that is the widest of several such stretches. But to count as hyperbolic it has to be larger in size than ε₂ in both, and no such range is 0.05 eV wide. Within that stretch it comes nearest at 0.78 eV, where ε is −32 + 60i across c and 15 + 54i along c.", "The remaining notes are on the crystal's structure and ground state.", "The ground state leaves out spin–orbit coupling, which is strong on Rh, and can change or remove the moments, and with them the order and any gap."]}, "run_times": {"this_property": ["r²SCAN single point with independent-particle optics (6 atoms, 1,152 k-points, 115 bands, k·p interpolation between the k-points, spin-polarised): 3.5 min on 4 vCPUs (Intel Xeon)."]}}